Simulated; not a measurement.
{"formula": "RhSn", "space_group": "P2_13", "property": "Seebeck coefficient against doping and temperature", "of": {"carriers": "holes"}, "method": {"name": "Boltzmann equation at a constant relaxation time, on r²SCAN's bands with spin–orbit coupling", "program": "The DFT code and BoltzTraP2 26.3.1", "known_error": "In our tests on six undoped semimetals at 300 K, it had the wrong sign in four, and missed the measured coefficients by 9 to 177 μV/K. In later tests with the DFT code on ScAs and WSi₂, whose bands overlap by over 1 eV, it had the right signs, and missed their small coefficients by up to 7 μV/K. Our only test on a doped crystal whose bands overlap by over 0.1 eV in r²SCAN was Cu₃SbSe₄, which is really a semiconductor, and there it missed measured coefficients by up to 340 μV/K."}, "notes": ["BoltzTraP2 interpolated the bands from 632 k-points that symmetry leaves distinct, and misses further points near the edges by about 3 meV.", "Each mass is that of one parabolic band with as many holes and the same conductivity or Seebeck coefficient. Those are of the holes alone, and count the undoped crystal's own among them.", "While one sign of carrier conducts, the coefficient depends on how the relaxation time changes with energy, and not on its length. The second set of values has scattering in proportion to the density of states, which in doped crystals missed measurements by more, nearly always falling short, and sometimes had the wrong sign. Among undoped semimetals it had the measured sign in CoSi, NbP, NbAs, TaAs and ScAs, but on r²SCAN's bands not in Fe₂VAl.", "Doping only moves the Fermi level in the static crystal's bands, which is crude at 10²¹ per cm³. Phonon drag and polarons are left out, and whether the crystal can be so doped or so heated isn't calculated.", "The remaining notes are on the crystal's structure and ground state.", "A real form can lie above another if it is made at high pressure or temperature. DFT can also misrank two forms, as r²SCAN puts rutile above anatase, and hcp Co above bcc."], "caution": "Some of these results are doubtful; see the notes after them.", "structure": {"cell": {"a": 5.154}, "sites": [["Rh", "4a", 0.1055, 0.1055, 0.1055], ["Sn", "4a", 0.4101, 0.4101, 0.4101]], "relaxed_in": "r²SCAN", "starting_structure": "a measured one from the Crystallography Open Database"}, "values": {"net_doping_per_cm3": [1e+18, 1e+19, 1e+20, 1e+21], "seebeck_coefficient_microvolt_per_K": {"300 K": [31, 31, 31, 28], "600 K": [39, 39, 41, 49], "900 K": [30, 30, 33, 50]}, "seebeck_coefficient_with_scattering_by_density_of_states_microvolt_per_K": {"300 K": [-10, -10, -7, -4], "600 K": [-34, -34, -32, -23], "900 K": [-44, -44, -44, -40]}, "conductivity_over_relaxation_time_1e18_per_ohm_m_s": {"300 K": [67, 67, 69, 88], "600 K": [69, 69, 70, 86], "900 K": [75, 75, 76, 86]}, "undoped_seebeck_coefficient_microvolt_per_K": {"300 K": 31, "600 K": 39, "900 K": 30}, "undoped_seebeck_coefficient_with_scattering_by_density_of_states_microvolt_per_K": {"300 K": -10, "600 K": -34, "900 K": -44}, "undoped_conductivity_over_relaxation_time_1e18_per_ohm_m_s": {"300 K": 67, "600 K": 69, "900 K": 75}, "undoped_carriers_of_each_sign_per_cm3": {"300 K": 6e+20, "600 K": 7.1e+20, "900 K": 8.9e+20}, "fermi_level_below_the_valence_band_top_eV": {"300 K": [0.12, 0.12, 0.13, 0.18], "600 K": [0.1, 0.1, 0.11, 0.17], "900 K": [0.08, 0.08, 0.09, 0.14]}, "conductivity_mass_in_electron_masses": {"300 K": [0.45, 0.45, 0.46, 0.58], "600 K": [0.56, 0.56, 0.57, 0.67], "900 K": [0.71, 0.71, 0.72, 0.8]}, "seebeck_mass_in_electron_masses": {"300 K": [2.1, 2.1, 2.0, 2.0], "600 K": [2.2, 2.2, 2.2, 2.2], "900 K": [2.3, 2.3, 2.3, 2.3]}, "highest_power_factor_over_relaxation_time_1e10_W_per_m_K2_s": {"300 K": 7.0, "600 K": 20, "900 K": 22}, "doping_at_that_power_factor_per_cm3": {"300 K": 4e+20, "600 K": 1e+21, "900 K": 1e+21}, "seebeck_coefficient_at_that_power_factor_microvolt_per_K": {"300 K": 30, "600 K": 49, "900 K": 50}, "overlap_of_these_bands_eV": 0.52}, "ground_state": {"method": "r²SCAN", "program": "dft", "energy_above_hull_meV_per_atom": 27, "magnetic_order": "none"}, "notes_on_the_results": {"notes": ["The undoped crystal's own electrons and holes change the coefficient by 10 μV/K or more up to 10²¹ per cm³ at 300 K, up to 10²¹ at 600 K and up to 10²¹ at 900 K, and the second set's often at heavier doping and lower temperature too. Those values hang on the overlap, and on giving electrons and holes the same relaxation time. HSE06 gives these bands no gap.", "The bands have an overlap of 0.52 eV, against an overlap of 0.56 eV without spin–orbit coupling. A narrow gap or an overlap can change much with the method, and these results with it.", "Within 0.3 eV of their top, the valence bands have maxima at M (3 valleys, shared by 2 bands), at a point near k = (0.14, 0.14, 0) (12 valleys, with one spin, 0.03 eV lower), at a point near k = (0.15, 0, 0.14) (12 valleys, with one spin, 0.06 eV lower), at a point near k = (0.12, 0.12, 0.12) (8 valleys, with one spin, 0.15 eV lower) and further off at other points. Here k is in the reciprocal axes of the conventional cell. Valleys with a barrier of under 15 meV between them count as one. Where the coupling parts the spins, a valley that is named for a point may lie beside it.", "If the real crystal has a gap, even HSE06 may leave it too narrow or closed, since the structure was relaxed without one, which can move the bonds that set it.", "The undoped values hang on the overlap, and the coefficient above all on the assumption that electrons and holes have the same relaxation time. At 300, 600 and 900 K the two sets disagree even in its sign, so the bands alone don't settle it.", "The highest power factor is sought among the dopings of 10¹⁷ to 10²¹ per cm³ that give the coefficient the carriers' own sign, and leave the Fermi level within 0.5 eV of the overlap. At 600 and 900 K it is still rising at one of those limits. At 300, 600 and 900 K its coefficient is under 100 μV/K in size, so the carriers' own conduction of heat would leave a poor thermoelectric.", "The remaining notes are on the crystal's structure and ground state.", "The crystal lies 27 meV per atom above another structure of this formula, one built by analogy with a form of RhGe, in space group Pnma."]}, "run_times": {"this_property": ["r²SCAN+SOC single point with band energies, 4 runs (8 atoms, 432 k-points): from 32 s (bands at 22 k-points) to 2.1 min (bands at 257 k-points) on 16 vCPUs (AMD EPYC), summing to 5.5 min.", "BoltzTraP2, band interpolation and Boltzmann transport (8 atoms, 18 bands, 632 irreducible k-points): 24 s on 4 vCPUs (AMD EPYC).", "BoltzTraP2, band interpolation and search for valleys (8 atoms, 18 bands, 632 irreducible k-points): 20 s on 4 vCPUs (AMD EPYC).", "Together these used 91 vCPU-minutes."]}}